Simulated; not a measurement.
{"formula": "MgSb2O4", "space_group": "P4_2/mbc", "property": "point defect", "of": {"defect": "N on O's site", "site": ["O", "8g", 0.1773, 0.6773, 0.25]}, "method": {"name": "HSE06 supercell at one k-point, with the atoms held where r²SCAN left them after a search in PBEsol, and corrected for its size", "program": "VASP 6.6.1, with our DFT code for the band gap and the permittivities, and pydefect 0.10.1 for the correction", "known_error": "Only two deep acceptors' levels were checked, which were 0.06 and 0.13 eV deeper than measured; it binds localised holes less deeply than our study in r²SCAN, by up to 2 eV in the widest gaps."}, "notes": ["Only the nearest neighbours are listed, so longer bonds may be left out.", "The remaining notes are on the crystal's structure and ground state.", "The gap in r²SCAN is typically 20 to 30% too narrow, by our tests."], "caution": "Some of these results are doubtful; see the notes after them.", "values": {"host_band_gap_eV": 3.42, "stable_charges": null, "transition_levels": [{"charges": "+2/0", "above_valence_band_eV": null, "below_conduction_band_eV": null}, {"charges": "0/-1", "above_valence_band_eV": 1.16, "below_conduction_band_eV": 2.26}]}, "structure": {"cell": {"a": 8.506, "c": 5.957}, "sites": [["Mg", "4d", 0, 0.5, 0.25], ["Sb", "8h", 0.1651, 0.1751, 0], ["O", "8g", 0.1773, 0.6773, 0.25], ["O", "8h", 0.1341, 0.4002, 0]], "relaxed_in": "r²SCAN", "starting_structure": "a calculated one from the Materials Project"}, "ground_state": {"method": "r²SCAN", "program": "our DFT code", "energy_above_hull_meV_per_atom": 0, "magnetic_order": "none"}, "notes_on_the_results": {"notes": ["Charges from +3 to −1 were calculated, in a supercell of 56 atoms whose images lie 10.4 Å apart. There, at one mean-value k-point, away from Γ, VASP relaxed 17 defect structures with PBEsol, and then, with r²SCAN, the best at each charge that the defect held. A relaxation stops, often at its first step in the second functional, once it is predicted to gain under 4 meV more in the first or 8 meV in the second, and that gain is counted. One that runs out of steps may have up to 50 meV left. The size correction (after Kumagai and Oba) uses a static permittivity of 8.3 to 10.5 by axis. Of two sites it is on the one that is lowest at a charge of −1, by 0.64 eV in PBEsol. Its other charges were started only there, and on another site its levels may differ.", "VASP then ran HSE06 on five of the defect's structures and on the perfect cell, with the atoms held. Those are the states that were stable in r²SCAN or might become so, and the hybrid hasn't tested any other charge. The valence-band top is the perfect cell's highest level, moved by r²SCAN's step from its k-point to the true top, and the gap of 3.4 eV is HSE06's by our DFT code. These values leave out spin–orbit coupling, which narrows the ground state's gap by 0.02 eV.", "The study in r²SCAN has these doubts. The closed shell at a charge of +1 came out unstable beside a stable open one, from whose structure it wasn't started. So a lower form or spin of it may have been missed, and its energy and levels aren't settled. Whether the perfect crystal traps a hole as deeply isn't known. The hybrid ran only on its structures, so a level beside a charge of +1 isn't settled here either.", "As the Fermi level rises through the gap, the defect's charge seems to go from +2 to 0, then −1. (+2/0) isn't settled, and came out 0.39 eV above the valence-band top and 3.04 eV below the conduction-band bottom. It takes more than one electron at once (negative U), and there the charge +1 lies 0.76 eV higher. (0/−1) lies 1.16 eV above the valence-band top and 2.26 eV below the conduction-band bottom.", "Counting from the valence-band top, the study from r²SCAN's energies, in the same gap, has (+2/0) unsettled at 0.13 eV; (0/−1) at 1.35 eV. That study's energy at a charge of 0 isn't plain r²SCAN's, whose self-interaction tends to spread a carrier. The trapped hole's energy is taken from its orbital, as calculated in the same structure without that carrier. Not all of that study's levels are settled.", "At a charge of −1, it has 2 Sb at 1.98 Å and 1 Mg at 2.10 Å, where O had 2 Sb at 2.00 Å and 1 Mg at 2.13 Å. At a charge of 0, with one unpaired electron and 61% of the atoms' spin on one N, it has 2 Sb at 2.01 Å and 1 Mg at 2.14 Å, where O had 2 Sb at 2.00 Å and 1 Mg at 2.13 Å. At a charge of +2, with one unpaired electron and 93% of the atoms' spin on one N and one O, it has 1 O at 1.35 Å and 1 Sb at 2.13 Å, where O had 2 Sb at 2.00 Å and 1 Mg at 2.13 Å (of which 1 Mg is now 2.73 Å away and 1 Sb is now 2.24 Å away), and lies 0.8 Å off the site, and one O atom has moved 1.2 Å towards the defect's site.", "At a charge of +2, HSE06 leaves a force of 1.5 eV/Å, net of any in the perfect cell, on an atom, so that state might gain up to some tenths of an eV by relaxing. With self-interaction taken out, the study in r²SCAN traps a hole 1.35 eV from the valence-band top, at a charge of 0. Methods can differ by half an eV or more on such a carrier, even on one structure.", "HSE06 often makes so wide a gap too narrow, by a few tenths of an eV or, in the widest, by over 2 eV, so levels may lie further from one edge or both than is given, and one just inside the true gap may be missed."]}, "run_times": {"this_property": ["Our DFT code, r²SCAN single point (28 atoms, 24 k-points): 15 s on 4 vCPUs (Intel Xeon Platinum 8175M).", "Our DFT code, HSE06 single point (28 atoms, 36 k-points): 1.9 min on 16 vCPUs (AMD EPYC).", "Our DFT code, r²SCAN single point with band energies (28 atoms, 54 k-points, bands at 4 k-points): 14 s on 4 vCPUs (Intel Xeon 6975P-C).", "Our DFT code, r²SCAN DFPT Γ-point phonons, permittivity and Born charges with their ground state (28 atoms, 54 k-points, further k-points of its own for the field's response): 5.7 min on 4 vCPUs (AMD EPYC 9R45).", "pydefect, finite-size charge corrections, 26 runs: 2 to 3 s each on 4 vCPUs, summing to 60 s.", "Its runs, timed or not, include those on the perfect crystal, and the semilocal search for the defect's structures."]}}